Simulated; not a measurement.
{"formula": "LaCuGa3", "space_group": "I4mm", "property": "shifts of the vibrations at Γ with pressure", "method": {"name": "harmonic modes at Γ, from force constants by perturbation theory in r²SCAN, in cells with 2% less and more volume, with the shape and atoms relaxed", "program": "The DFT code, with our own scripts for the modes and their slopes", "known_error": "In our only test on a metal, Sb, the slope was nearly twice the measured one, while in 14 insulators without moments, half of 62 measured slopes, all under 10 cm⁻¹ per GPa, were met within 0.4."}, "notes": ["A Grüneisen parameter is −d ln ν/d ln V, and a slope is that times the frequency over the bulk modulus, both at zero pressure and 0 K.", "In our tests, two codes' Grüneisen parameters differed by up to 0.15 for lines above 170 cm⁻¹, and mostly by up to 0.4 for those from 90 to 150, and none under 90 was compared. For a line near 90 cm⁻¹ that pressure softens fast, they were −5.9 and −4.4.", "In our tests on 20 non-magnetic metals in r²SCAN, 1.5 times the k-points along each axis changed the highest line's Grüneisen parameter by 3% or less in 18, and by 10 and 14% in the other two.", "The k-points can move a metal's low modes far: in our tests a denser mesh raised one by half in one metal, and made a large imaginary one real in another."], "caution": "Some of these results are doubtful; see the notes after them.", "structure": {"cell": {"a": 4.275, "c": 10.422}, "sites": [["La", "2a", 0, 0, 0], ["Cu", "2a", 0, 0, 0.3644], ["Ga", "2a", 0, 0, 0.5962], ["Ga", "4b", 0, 0.5, 0.2494]], "relaxed_in": "r²SCAN", "starting_structure": "a measured one from the Crystallography Open Database"}, "values": {"highest_mode_slope_cm-1_per_GPa": 5.0, "highest_mode_gruneisen_parameter": 1.92, "least_gruneisen_parameter_of_modes_from_50_cm-1": 1.6, "modes": [{"frequency_cm-1": 78, "symmetry": "E", "allowed_in": "Raman and infrared", "gruneisen_parameter": 1.6, "slope_cm-1_per_GPa": 1.4, "kinetic_energy_and_motion": "Ga 59%, Cu 33%"}, {"frequency_cm-1": 95, "symmetry": "A1", "allowed_in": "Raman and infrared", "gruneisen_parameter": 2.8, "slope_cm-1_per_GPa": 3.0, "kinetic_energy_and_motion": "La 61%, Ga 23%, Cu 16%"}, {"frequency_cm-1": 122, "symmetry": "E", "allowed_in": "Raman and infrared", "gruneisen_parameter": 2.1, "slope_cm-1_per_GPa": 3.0, "kinetic_energy_and_motion": "La 52%, Ga 48%"}, {"frequency_cm-1": 138, "symmetry": "B1", "allowed_in": "Raman", "gruneisen_parameter": 1.9, "slope_cm-1_per_GPa": 3.0, "kinetic_energy_and_motion": "Ga 100%"}, {"frequency_cm-1": 167, "symmetry": "E", "allowed_in": "Raman and infrared", "gruneisen_parameter": 2.0, "slope_cm-1_per_GPa": 3.9, "kinetic_energy_and_motion": "Ga 88%"}, {"frequency_cm-1": 192, "symmetry": "A1", "allowed_in": "Raman and infrared", "gruneisen_parameter": 1.61, "slope_cm-1_per_GPa": 3.6, "kinetic_energy_and_motion": "Ga 73%, Cu 21%"}, {"frequency_cm-1": 212, "symmetry": "E", "allowed_in": "Raman and infrared", "gruneisen_parameter": 1.76, "slope_cm-1_per_GPa": 4.3, "kinetic_energy_and_motion": "Ga 54%, Cu 46%"}, {"frequency_cm-1": 222, "symmetry": "A1", "allowed_in": "Raman and infrared", "gruneisen_parameter": 1.92, "slope_cm-1_per_GPa": 5.0, "kinetic_energy_and_motion": "Ga 53%, Cu 47%"}], "bulk_modulus_GPa": 86, "percent_change_of_axes_for_1_percent_of_volume": {"a": 0.36, "c": 0.29}}, "ground_state": {"method": "r²SCAN", "program": "dft", "energy_above_hull_meV_per_atom": 0, "magnetic_order": "none"}, "notes_on_the_results": {"notes": ["If it's really a metal, free electrons largely hide the infrared lines.", "A separate calculation of its harmonic spectrum, by frozen waves, found no imaginary mode at its own wavevectors.", "The remaining notes are on the crystal's structure and ground state.", "Learned potentials relaxed some other structures of this formula and put them higher, and DFT didn't calculate them, so one may still be lower."]}, "run_times": {"this_property": ["r²SCAN relaxation in a fixed cell, 5 runs (5 atoms, 972 k-points): from 18 s (2 steps) to 37 s (4 steps) on 4 vCPUs (AMD EPYC), summing to 2.1 min.", "r²SCAN DFPT Γ-point phonons with their ground state, 3 runs (5 atoms, 972 k-points): 4.8 to 5.7 min each on 16 vCPUs (AMD EPYC), summing to 16 min.", "Together these used 4.4 vCPU-hours."]}}